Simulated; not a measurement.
{"material": "amorphous Hf₀.₈Nb₀.₂O₁.₈N₀.₂ on 4H-SiC", "family": "amorphous insulators on GaN and silicon carbide", "design": {"channel": "4H-SiC", "host": "Hf", "guest": "Nb", "share": 0.2, "nitrogen": 0.1}, "what": "one cell of amorphous Hf₀.₈Nb₀.₂O₁.₈N₀.₂", "formula": "Hf28Nb7N7O63", "method": "Quenched from the melt with the learned potential PET-MAD, which also gave the vibrations, and relaxed with its cell in r²SCAN (our DFT code). The gap with vibrations is from one snapshot, so its difference from the gap at rest is noisy. A gap is at Γ. It passes over one filled level for every 20 anions, and up to as many empty ones that are spread over fewer than ten atoms. The optical permittivity is from r²SCAN in VASP.", "check_against_measurements": {"summary": "Barriers for holes were compared with 18 photoemission values from three groups, mostly of simple oxides on GaN. A change of insulator within one group's values was 0.63 eV off, against 1.03 eV for predicting no change, but among the metal oxides alone it was hardly better than predicting no change. Barriers for electrons failed the same check (1.6 eV off, no better than no change), and oxynitrides, the interface's own dipole and the other properties are unchecked.", "properties": {"barrier for holes": {"bar": "missed, with an error in a change of 0.63 eV, where 0.5 was allowed and predicting no change gives 1.03", "least_change_taken_as_resolved": "0.65 eV"}}, "failed": {"barrier for electrons": "an error in a change of 1.63 eV, against a bar of 0.50 and 1.60 for predicting no change"}}, "known_limit": "Against 12 measured cases on GaN and SiC, ten of this method's conduction edges were within about 0.8 eV, as often high as low. MgO's was about 3 eV too low, and that of an oxide of Al and Ti 1.5 eV too high. So a change in the barrier for electrons between insulators was no better than predicting none.", "caveats": ["By our own rule, a cell is partly crystallised if its cations' strongest Bragg peak is over half a perfect crystal's. Glassy ones have 0.15 to 0.4 of it, and some lie between.", "The hybrid's gaps of these glasses can miss those of real films by about 2 eV either way. Silica's is 9.9 eV against a measured 8.9 (Afanas'ev and Stesmans, 2000), and MgO's barriers on GaN are 2.3 eV for holes and 0.1 for electrons, against a measured 1.2 and 2.8 (Supardan and colleagues, 2019)."], "quench_ps": 13.8, "partly_crystallised": false, "density_g_cm3": 8.47, "optical_permittivity_zz": 4.916, "gap_ev": {"r2scan": 3.383, "hse06": 4.333, "dielectric_dependent_pbe0": 4.698, "dielectric_dependent_pbe0_with_vibrations": 4.576}, "cations": {"Hf": {"anions_around": 6.571, "median_bond_angstrom": 2.124}, "Nb": {"anions_around": 6.286, "median_bond_angstrom": 2.025}}, "largest_force_left_ev_angstrom": 0.067, "structure_from_learned_potential": {"lattice_angstrom": [[11.015, 0.0, 0.0], [0.0, 11.015, 0.0], [0.0, 0.0, 11.015]], "sites_fractional": [["O", 0.3369, 0.7146, 0.7915], ["Hf", 0.1529, 0.3376, 0.3595], ["Hf", 0.9543, 0.2206, 0.5622], ["O", 0.9413, 0.5111, 0.3412], ["Hf", 0.4075, 0.5794, 0.6923], ["O", 0.7446, 0.2169, 0.962], ["N", 0.6847, 0.0449, 0.8072], ["Hf", 0.6228, 0.0622, 0.3158], ["O", 0.5948, 0.9097, 0.5938], ["O", 0.5869, 0.6018, 0.6782], ["Hf", 0.5311, 0.0624, 0.6879], ["O", 0.198, 0.5375, 0.9369], ["O", 0.2782, 0.9756, 0.4387], ["Hf", 0.8924, 0.5624, 0.1789], ["O", 0.0796, 0.6681, 0.4839], ["O", 0.8105, 0.5784, 0.662], ["O", 0.7192, 0.4126, 0.8297], ["O", 0.8187, 0.7115, 0.4697], ["O", 0.7585, 0.4397, 0.477], ["Hf", 0.6534, 0.7318, 0.9846], ["O", 0.2148, 0.1105, 0.9572], ["O", 0.8961, 0.2481, 0.3574], ["Hf", 0.4386, 0.8588, 0.485], ["O", 0.5199, 0.8698, 0.0312], ["O", 0.7132, 0.5278, 0.271], ["N", 0.0474, 0.3847, 0.5181], ["O", 0.4618, 0.9881, 0.8476], ["Nb", 0.7582, 0.3568, 0.3192], ["O", 0.0588, 0.5654, 0.1129], ["O", 0.4854, 0.932, 0.3157], ["O", 0.2598, 0.5251, 0.5936], ["Hf", 0.3138, 0.8903, 0.8065], ["Nb", 0.4616, 0.312, 0.1671], ["Nb", 0.24, 0.6373, 0.4459], ["O", 0.5143, 0.6297, 0.9197], ["O", 0.8465, 0.8688, 0.6393], ["O", 0.2988, 0.9381, 0.1485], ["O", 0.1532, 0.3044, 0.857], ["Nb", 0.8717, 0.8899, 0.4587], ["O", 0.6445, 0.3022, 0.1772], ["Hf", 0.107, 0.4011, 0.0262], ["O", 0.0023, 0.9136, 0.3521], ["O", 0.2022, 0.8591, 0.9456], ["O", 0.3656, 0.1717, 0.728], ["N", 0.7604, 0.892, 0.9926], ["O", 0.8345, 0.3223, 0.6544], ["Hf", 0.8373, 0.9308, 0.8218], ["Hf", 0.4097, 0.7922, 0.1662], ["O", 0.6884, 0.0437, 0.1542], ["O", 0.3157, 0.3629, 0.0563], ["Hf", 0.2618, 0.1023, 0.5781], ["Hf", 0.8916, 0.5477, 0.8321], ["O", 0.9804, 0.6925, 0.8871], ["O", 0.3162, 0.2508, 0.3043], ["Hf", 0.6012, 0.0301, 0.9828], ["Nb", 0.3861, 0.5269, 0.9662], ["O", 0.3292, 0.7451, 0.3359], ["Hf", 0.1192, 0.9828, 0.0697], ["O", 0.5008, 0.4249, 0.5716], ["O", 0.3172, 0.6687, 0.0749], ["Hf", 0.6717, 0.4303, 0.6446], ["Nb", 0.7642, 0.2108, 0.7902], ["O", 0.7175, 0.7647, 0.8079], ["N", 0.9061, 0.1206, 0.7442], ["O", 0.6486, 0.233, 0.395], ["Hf", 0.162, 0.393, 0.6732], ["Hf", 0.1227, 0.701, 0.9979], ["O", 0.4855, 0.1893, 0.9906], ["N", 0.9466, 0.0636, 0.1527], ["Hf", 0.9402, 0.5397, 0.5224], ["O", 0.1526, 0.0813, 0.2281], ["O", 0.6203, 0.2358, 0.6812], ["Hf", 0.7144, 0.3889, 0.0223], ["Hf", 0.3242, 0.0573, 0.285], ["O", 0.7696, 0.5788, 0.0085], ["Hf", 0.342, 0.2445, 0.8927], ["Hf", 0.6829, 0.6991, 0.3212], ["Hf", 0.8418, 0.9104, 0.1537], ["O", 0.996, 0.9853, 0.9144], ["O", 0.095, 0.3262, 0.1908], ["O", 0.8293, 0.7315, 0.2067], ["O", 0.0276, 0.5106, 0.7124], ["Hf", 0.4503, 0.3007, 0.4548], ["O", 0.4815, 0.1407, 0.2211], ["O", 0.5768, 0.7089, 0.1754], ["Hf", 0.0824, 0.117, 0.8195], ["O", 0.1144, 0.2054, 0.6575], ["N", 0.7454, 0.9117, 0.3441], ["O", 0.2402, 0.4999, 0.3518], ["O", 0.46, 0.1206, 0.5001], ["Hf", 0.6953, 0.7415, 0.6248], ["O", 0.945, 0.4118, 0.9409], ["O", 0.8449, 0.384, 0.1561], ["O", 0.5769, 0.7252, 0.4641], ["O", 0.1122, 0.1617, 0.4365], ["O", 0.3593, 0.713, 0.5588], ["O", 0.5273, 0.4358, 0.0462], ["O", 0.2839, 0.2942, 0.5319], ["Nb", 0.9935, 0.0924, 0.3107], ["O", 0.8905, 0.0631, 0.4855], ["O", 0.0301, 0.8274, 0.1084], ["O", 0.4804, 0.4065, 0.3022], ["O", 0.1762, 0.9954, 0.7201], ["O", 0.3774, 0.9502, 0.6371], ["N", 0.3744, 0.4343, 0.8175]]}, "structure_after_r2scan": {"lattice_angstrom": [[11.042, 0.36, 0.021], [0.36, 10.695, 0.136], [0.021, 0.136, 11.227]], "sites_fractional": [["O", 0.3427, 0.7033, 0.8016], ["Hf", 0.1334, 0.3652, 0.3646], ["Hf", 0.9523, 0.2118, 0.5624], ["O", 0.9911, 0.5253, 0.3551], ["Hf", 0.398, 0.57, 0.6825], ["O", 0.7451, 0.2001, 0.9567], ["N", 0.693, 0.0316, 0.7987], ["Hf", 0.6231, 0.0441, 0.3037], ["O", 0.5994, 0.9078, 0.5912], ["O", 0.5759, 0.6051, 0.6735], ["Hf", 0.5343, 0.0611, 0.6897], ["O", 0.2023, 0.5614, 0.9364], ["O", 0.2803, 0.984, 0.4449], ["Hf", 0.9141, 0.5291, 0.1975], ["O", 0.0651, 0.7151, 0.4933], ["O", 0.8031, 0.5592, 0.6503], ["O", 0.7251, 0.4082, 0.8272], ["O", 0.8209, 0.6983, 0.4698], ["O", 0.694, 0.4099, 0.4679], ["Hf", 0.6618, 0.7279, 0.9967], ["O", 0.2072, 0.1174, 0.9634], ["O", 0.8761, 0.2467, 0.3647], ["Hf", 0.4443, 0.8598, 0.4895], ["O", 0.5225, 0.8745, 0.0415], ["O", 0.7434, 0.5236, 0.2892], ["N", 0.0323, 0.3874, 0.5305], ["O", 0.4727, 0.9865, 0.8497], ["Nb", 0.7277, 0.3404, 0.3155], ["O", 0.0308, 0.5856, 0.0748], ["O", 0.4853, 0.9273, 0.3195], ["O", 0.2357, 0.5432, 0.6006], ["Hf", 0.3283, 0.8869, 0.8176], ["Nb", 0.454, 0.3117, 0.1609], ["Nb", 0.2309, 0.6611, 0.4498], ["O", 0.5259, 0.6437, 0.9228], ["O", 0.855, 0.8499, 0.634], ["O", 0.2954, 0.9414, 0.1614], ["O", 0.1602, 0.3156, 0.848], ["Nb", 0.8982, 0.8714, 0.4588], ["O", 0.6393, 0.285, 0.1687], ["Hf", 0.1123, 0.4192, 0.0132], ["O", 0.0197, 0.9112, 0.3439], ["O", 0.2206, 0.8575, 0.958], ["O", 0.3614, 0.1726, 0.7314], ["N", 0.77, 0.8826, 0.9877], ["O", 0.8165, 0.306, 0.6406], ["Hf", 0.8587, 0.9061, 0.8212], ["Hf", 0.4161, 0.7898, 0.1718], ["O", 0.6909, 0.0305, 0.1472], ["O", 0.3104, 0.3626, 0.0541], ["Hf", 0.2666, 0.1043, 0.5866], ["Hf", 0.8675, 0.5541, 0.8298], ["O", 0.9617, 0.7251, 0.8591], ["O", 0.3091, 0.2679, 0.3052], ["Hf", 0.6119, 0.0293, 0.9772], ["Nb", 0.3956, 0.5486, 0.9581], ["O", 0.3254, 0.7508, 0.3395], ["Hf", 0.127, 0.9918, 0.0766], ["O", 0.4766, 0.4259, 0.5743], ["O", 0.3403, 0.6554, 0.0921], ["Hf", 0.6571, 0.4238, 0.64], ["Nb", 0.7648, 0.1973, 0.785], ["O", 0.7325, 0.7348, 0.8084], ["N", 0.9132, 0.1077, 0.7406], ["O", 0.6285, 0.2057, 0.3877], ["Hf", 0.1549, 0.3934, 0.6705], ["Hf", 0.0977, 0.7222, 0.9727], ["O", 0.4904, 0.1929, 0.9896], ["N", 0.9444, 0.0676, 0.1571], ["Hf", 0.9563, 0.5649, 0.5396], ["O", 0.1486, 0.1069, 0.2222], ["O", 0.6094, 0.2364, 0.6889], ["Hf", 0.7158, 0.3772, 0.0198], ["Hf", 0.315, 0.0687, 0.2891], ["O", 0.7703, 0.5658, 0.0049], ["Hf", 0.3468, 0.2552, 0.8893], ["Hf", 0.6972, 0.7032, 0.3225], ["Hf", 0.8544, 0.9016, 0.1496], ["O", 0.0065, 0.9776, 0.9172], ["O", 0.0774, 0.3766, 0.1892], ["O", 0.8412, 0.7158, 0.1997], ["O", 0.0209, 0.528, 0.715], ["Hf", 0.4395, 0.3066, 0.4502], ["O", 0.47, 0.1358, 0.2132], ["O", 0.5886, 0.7029, 0.1814], ["Hf", 0.085, 0.1158, 0.8231], ["O", 0.1117, 0.2007, 0.6594], ["N", 0.7653, 0.9027, 0.3447], ["O", 0.2431, 0.5131, 0.3713], ["O", 0.4495, 0.1258, 0.5125], ["Hf", 0.6966, 0.7359, 0.6248], ["O", 0.951, 0.413, 0.9301], ["O", 0.8342, 0.3682, 0.1587], ["O", 0.5824, 0.7231, 0.4607], ["O", 0.1015, 0.1784, 0.4272], ["O", 0.3525, 0.7193, 0.5584], ["O", 0.5263, 0.4379, 0.0438], ["O", 0.2708, 0.3019, 0.5308], ["Nb", 0.9927, 0.093, 0.3106], ["O", 0.9063, 0.0469, 0.4877], ["O", 0.0352, 0.8325, 0.1078], ["O", 0.4902, 0.4029, 0.2955], ["O", 0.1863, 0.9891, 0.7333], ["O", 0.3851, 0.9445, 0.6457], ["N", 0.3845, 0.4356, 0.8208]]}, "run_times": ["r²SCAN and HSE06 on the channel's crystal in our DFT code (8 atoms): 8 s on 16 vCPUs (Intel Xeon).", "melt, quench and vibrations of the glass with PET-MAD, 6 runs (105 atoms): 1,844 to 2,011 s each on 4 vCPUs (AMD EPYC).", "r²SCAN relaxation of the glass in our DFT code, 6 runs (105 atoms): 207 to 831 s each on 16 vCPUs (AMD EPYC, Intel Xeon).", "levels of the glass in our DFT code, once with HSE06 and twice with dielectric-dependent PBE0, 6 runs (105 atoms): 515 to 968 s each on 16 vCPUs (AMD EPYC, Intel Xeon).", "melt and quench of the insulator on the channel with PET-MAD, 10 runs (269 atoms): 664 to 19,338 s each on 16 vCPUs (AMD EPYC, Intel Xeon).", "r²SCAN relaxation of the stack in our DFT code, 10 runs (365 atoms): 257 to 823 s each on 16 vCPUs (AMD EPYC, Intel Xeon)."]}